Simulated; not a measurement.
{"formula": "TaMo2Cr", "space_group": "P4mm", "property": "relaxed structure and formation energy", "method": {"name": "r²SCAN", "program": "dft", "known_error": "On magnetic metals in our tests, it missed measured formation enthalpies by 0.08 eV per atom and volumes by 2% on average. Its competing phases and elements may have used any of our builds. Put on one zero, their energies agreed within 0.13 meV per atom in nine of ten, but about one magnetic run in fifty ended in another state."}, "notes": ["A learned potential took the relaxation's first steps, and DFT finished it. No distortion of lower symmetry was looked for, except any that an order of spins or orbitals brings, so the crystal may be unstable against one.", "The values with spin–orbit coupling rest on a further run, with no atom moved and the spins started along c. All the others leave it out.", "The hull is built from a list of measured and predicted phases of these elements, in the same method. Most of those were relaxed by a learned potential and then loosely by DFT, which in a few left the potential's cell as it was.", "In our tests the cohesive energies of 22 transition metals missed by 0.4 eV per atom on average, and a compound carries its elements' errors in proportion.", "The states at the Fermi level are averaged over about 0.1 eV.", "A label such as Mo1 counts that element's sites, in the structure's order.", "The formation energy is relative to bcc Ta, bcc Mo and antiferromagnetic bcc Cr.", "Our list of phases has no other structure of this formula, so none was compared.", "r²SCAN puts the magnetic metals Cr, Fe and Co too low in energy beside many of their compounds, so one that has been made can seem unstable, most of all where that element is among its competing phases. In our tests, the formation energies of CoSb, Co₂P, Zr₂Co, HfCo₂, FeGe, FeSi and Cr₃Si lay about 0.1 to 0.2 eV per atom above measured ones, but those of Pt's alloys with Cr or Fe (CrPt₃, FePt, FePt₃ and Fe₃Pt) lay about as far below.", "r²SCAN can give a metal moments that are too large, or that the real one lacks, and can choose the wrong order."], "structure": {"cell": {"a": 3.118, "c": 6.253}, "sites": [["Ta", "1a", 0, 0, 0], ["Mo", "1a", 0, 0, 0.4849], ["Mo", "1b", 0.5, 0.5, 0.7336], ["Cr", "1b", 0.5, 0.5, 0.2479]], "relaxed_in": "r²SCAN", "before_relaxation": {"source": "a calculated one from the Alexandria database", "space_group": "P4mm", "cell": {"a": 3.13, "c": 6.281}, "sites": [["Ta", "1a", 0, 0, 0], ["Mo", "1a", 0, 0, 0.4833], ["Mo", "1b", 0.5, 0.5, 0.7339], ["Cr", "1b", 0.5, 0.5, 0.2467]]}}, "values": {"formation_energy_eV_per_atom": 0.011, "energy_above_hull_meV_per_atom": 147, "cohesive_energy_eV_per_atom": 5.67, "band_gap_eV": 0.0, "states_at_fermi_level_per_eV_per_atom": 0.45, "unenhanced_sommerfeld_coefficient_mJ_per_K2_per_mol_of_atoms": 1.06, "density_g_per_cm3": 11.61, "volume_Å3_per_atom": 15.19, "magnetic_order": "antiferromagnetic", "kind_of_order_is_decided_in_this_method": true, "net_moment_μB_per_formula_unit": 0.0, "formation_energy_with_spin_orbit_eV_per_atom": 0.007, "band_gap_with_spin_orbit_eV": 0.0, "states_at_fermi_level_with_spin_orbit_per_eV_per_atom": 0.46, "dimensions_of_bonding": 3, "is_polar": true, "nearest_neighbours_Å": {"Mo–Cr": 2.66, "Ta–Cr": 2.69, "Mo–Mo": 2.7}, "neighbours": {"Ta": "4 Cr at 2.69 Å, 6 Mo (4 at 2.76, 1 at 3.03 and 1 at 3.22 Å) and 4 Ta at 3.12 Å", "Mo1": "4 Cr at 2.66 Å, 8 Mo (4 at 2.70 and 4 at 3.12 Å) and 2 Ta at 3.03 and 3.22 Å", "Mo2": "8 Mo (4 at 2.70 and 4 at 3.12 Å), 4 Ta at 2.76 Å and 2 Cr at 3.04 and 3.22 Å", "Cr": "6 Mo (4 at 2.66, 1 at 3.04 and 1 at 3.22 Å), 4 Ta at 2.69 Å and 4 Cr at 3.12 Å"}, "lowest_mixture_of_other_formulas": [{"formula": "TaMo2", "space_group": "I4/mmm", "share_of_atoms": 0.75, "formation_energy_eV_per_atom": -0.182, "structure_is_from": "OQMD"}, {"formula": "Cr", "share_of_atoms": 0.25}], "energy_above_that_mixture_meV_per_atom": 147}, "run_times": {"relaxation_and_ground_state": ["The learned potential PET-OMat, first guess at the structure, which DFT may not use (4 atoms): 8 s on 4 vCPUs (AMD EPYC).", "r²SCAN single point, 8 runs: from 8 s (4 atoms, 144 k-points, spin-polarised) to 44 s (8 atoms, 256 k-points, spin-polarised, light settings) on 4 vCPUs (Intel Xeon), summing to 3.3 min.", "r²SCAN single point, 2 runs (spin-polarised): 21 s (16 atoms, 128 k-points, light settings) and 21 s (8 atoms, 1,734 k-points) on 16 vCPUs (Intel Xeon).", "r²SCAN relaxation, 2 runs (4 atoms, 576 k-points, 6 steps): 18 s and 38 s (spin-polarised) on 4 vCPUs (Intel Xeon).", "r²SCAN relaxation, 8 runs (spin-polarised): from 18 s (8 atoms, 288 k-points, 6 steps) to 61 s (4 atoms, 3,388 k-points, 6 steps) on 16 vCPUs (Intel Xeon), summing to 5.5 min.", "r²SCAN single point, 7 runs (spin-polarised, light settings): from 25 s (4 atoms, 486 k-points) to 4.1 min (8 atoms, 256 k-points) on 4 vCPUs (Intel Xeon), summing to 12 min.", "r²SCAN single point (16 atoms, 128 k-points, spin-polarised, light settings): 53 s on 16 vCPUs (Intel Xeon).", "r²SCAN single point with band energies (8 atoms, 726 k-points, bands at 198 k-points, spin-polarised): 42 s on 16 vCPUs (Intel Xeon).", "r²SCAN single point with density of states (8 atoms, 243 k-points, 1,944-point k-mesh for the density of states, spin-polarised): 29 s on 16 vCPUs (Intel Xeon).", "r²SCAN+SOC single point with density of states (8 atoms, 243 k-points, 1,944-point k-mesh for the density of states): 40 s on 16 vCPUs (Intel Xeon).", "Together these used 3.4 vCPU-hours."]}}